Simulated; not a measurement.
{"material": "amorphous Si₇₆N₂₄ at 2.463 g/cm³", "nominal_atomic_percent": {"N": 24.0, "Si": 76.0}, "how_its_cells_were_made": "Learned potentials (NEPs) cooled 6 melts of about 100 atoms (starting temperature 2700 to 3400 K) at 4.8 to 21 K/ps, at the stated density. Of several coolings of each, the amorphous one of lowest energy was annealed by the learned potential PET-MAD. The amorphous ones were 6 from NEP89. VASP, in r²SCAN+rVV10 without spin, then relaxed each glass's atoms at 0 K. Springs hindered gas molecules from forming while it was hot. The density is an input. So fast a quench leaves far more dangling bonds than a real film has, and the composition may really crystallise or unmix.", "cell": "Number 5 of 6. One cell's values scatter about the glass's.", "atoms_in_the_cell": {"N": 24, "Si": 76}, "structure": {"method": "A learned potential's quench, last relaxed in r²SCAN+rVV10 by our DFT code.", "cubic_cell_side_angstrom": 11.854, "positions_angstrom": {"N": [[0.22, 4.12, 2.93], [10.66, 0.97, 6.6], [2.38, 2.57, 2.28], [11.36, 10.94, 8.55], [1.58, 11.81, 2.06], [1.49, 5.03, 1.0], [0.94, 11.83, 10.93], [11.58, 1.89, 9.31], [1.67, 6.82, 3.09], [10.79, 7.99, 4.8], [0.48, 9.08, 6.46], [10.93, 6.45, 1.7], [3.06, 9.45, 2.55], [1.29, 11.65, 6.6], [0.42, 2.36, 0.36], [4.84, 3.93, 1.72], [0.55, 1.66, 4.3], [9.82, 10.21, 6.31], [4.62, 8.64, 10.56], [2.47, 7.69, 0.51], [3.04, 10.55, 11.81], [11.66, 10.87, 4.31], [0.41, 9.09, 1.96], [11.13, 11.65, 1.49]], "Si": [[10.03, 11.43, 7.49], [5.82, 7.28, 2.29], [11.69, 7.57, 10.52], [3.1, 10.93, 1.62], [3.73, 4.4, 5.64], [2.84, 4.16, 9.46], [4.99, 2.61, 4.64], [0.36, 3.86, 6.56], [1.93, 8.24, 2.09], [7.34, 11.76, 4.73], [2.24, 6.56, 4.79], [6.22, 3.29, 2.62], [0.52, 5.72, 2.32], [7.23, 8.33, 0.8], [2.69, 11.79, 10.59], [6.16, 9.47, 10.94], [3.55, 2.27, 10.86], [8.14, 4.69, 2.97], [8.61, 1.05, 3.16], [0.58, 5.26, 9.88], [4.05, 7.81, 9.05], [3.73, 0.67, 4.69], [9.32, 0.45, 10.99], [2.75, 0.74, 6.83], [9.17, 3.12, 4.35], [6.82, 8.86, 7.15], [10.86, 2.37, 7.73], [4.91, 0.47, 1.76], [8.91, 3.72, 8.28], [6.28, 0.11, 11.78], [8.28, 9.83, 5.57], [4.55, 8.99, 3.38], [7.52, 3.42, 10.19], [11.44, 0.22, 9.87], [4.96, 5.45, 0.87], [11.58, 3.26, 4.38], [3.86, 2.54, 1.34], [4.81, 5.54, 8.99], [1.1, 3.44, 1.55], [4.49, 9.31, 7.33], [5.72, 4.93, 6.84], [11.58, 5.8, 7.64], [5.38, 11.17, 3.73], [11.12, 9.59, 5.36], [6.16, 6.98, 5.93], [7.84, 9.23, 9.24], [3.03, 8.94, 11.21], [7.71, 3.42, 6.36], [9.45, 7.46, 9.62], [0.88, 10.24, 7.67], [5.79, 1.85, 10.26], [1.97, 1.27, 3.33], [6.45, 1.52, 6.2], [2.67, 5.96, 0.17], [9.42, 11.49, 1.39], [7.48, 1.82, 1.28], [1.71, 8.62, 9.33], [6.03, 0.6, 8.34], [6.37, 5.37, 10.79], [0.51, 0.62, 0.63], [0.25, 7.4, 5.99], [2.49, 3.16, 7.23], [3.91, 11.35, 8.45], [8.23, 6.62, 11.44], [9.17, 8.19, 4.05], [0.08, 0.42, 5.45], [9.53, 5.32, 1.12], [11.05, 8.12, 1.03], [4.06, 7.99, 5.41], [8.19, 11.55, 8.99], [7.4, 6.65, 3.97], [9.27, 6.01, 7.74], [0.19, 10.71, 2.6], [11.41, 3.03, 10.7], [9.21, 2.92, 11.7], [9.1, 9.19, 1.84]]}}, "density": {"method": "It's an input.", "g_per_cm3": 2.46}, "pressure": {"method": "The static pressure at that density, in r²SCAN+rVV10 by our DFT code.", "known_error": "It was within 1.5 GPa of VASP's in 19 films. It depends on the quench, and isn't a prediction of a deposited film's stress.", "gpa": -2.9}, "thermal_conductivity": {"method": "Calculated by the harmonic theory of Allen and Feldman, in r²SCAN+rVV10 without spin, by our plane-wave PAW DFT code. That relaxed the cell's atoms again at its volume, to 0.003 eV/Å, and found its force constants by perturbation theory, at 500 eV and the k-point (¼, ¼, ¼). They were interpolated to 4×4×4 wavevectors. The long-ranged forces of the Born charges are left out in this cell, where the filled and empty levels at that k-point, which may be a defect's, lie within 0.5 eV, and the levels there are smeared by 0.05 eV. A mode's diffusivity sums its couplings to the others by the heat flux, and we gave that sum's delta function a Gaussian's standard deviation of 1.3 meV, which is four spacings of the lower half of the modes. The modes have Bose–Einstein statistics, and the structure is frozen at every temperature. Anharmonicity, the long free paths of sound waves, any electrons' heat and a film's interfaces are left out.", "known_error": "It failed its check, and can read far too low. For 17 films of silicon nitride, silicon and carbon at room temperature, it gave a median 0.7 of the measured value, and 0.4 to 1.0 for eight in ten. It told them apart no better than one constant does. Hydrogenated silicon came out at a third of the measured value, and a bulk diamond-like carbon at under a tenth. Three carbon films read 0.8 to 1.5 at room temperature, and 0.4 to 0.9 at 100 K.", "cautions": ["Some of these results are doubtful; see the notes after them."], "at_300_k_w_per_m_k": 0.829, "along_x_y_and_z_at_300_k_w_per_m_k": [0.752, 0.86, 0.876], "by_temperature_w_per_m_k": {"100 K": 0.451, "150 K": 0.621, "200 K": 0.724, "250 K": 0.788, "300 K": 0.829, "400 K": 0.877, "500 K": 0.901, "600 K": 0.916}, "notes_on_the_results": {"cautions": ["In this cell, halving or doubling the Gaussian changes the value at 300 K by 10%.", "In this cell, halving or doubling the Gaussian changes the value at 100 K by 18%."]}}, "run_times": ["r²SCAN+rVV10 relaxation, perturbation theory and Allen–Feldman sums in our DFT code (100 atoms): 676 s on 16 vCPUs (AMD EPYC)."]}